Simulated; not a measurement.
{"formula": "Sc11Ag4Zn9", "space_group": "Cmmm", "property": "relaxed structure and formation energy", "method": {"name": "r²SCAN", "program": "dft", "known_error": "On alloys and other crystals with few anions or none in our tests, it missed measured formation enthalpies by 0.05 eV per atom and volumes by 1.5% on average. Its competing phases and elements may have used any of our builds. Put on one zero, their energies agreed within 0.13 meV per atom in nine of ten, but about one magnetic run in fifty ended in another state."}, "notes": ["The hull is built from a list of measured and predicted phases of these elements, in the same method. Most of those were relaxed by a learned potential and then loosely by DFT, which in a few left the potential's cell as it was.", "In our tests the cohesive energies of 22 transition metals missed by 0.4 eV per atom on average, and a compound carries its elements' errors in proportion.", "The states at the Fermi level are averaged over about 0.1 eV.", "A label such as Sc1 counts that element's sites, in the structure's order.", "The formation energy is relative to hcp Sc (ferromagnetic in r²SCAN, unlike the real metal; the moments lower that metal by about 40 meV per Sc atom), fcc Ag and hcp Zn.", "Our list of phases has no other structure of this formula, so none was compared."], "caution": "Some of these results are doubtful; see the notes after them.", "values": {"formation_energy_eV_per_atom": -0.32, "energy_above_hull_meV_per_atom": 59, "cohesive_energy_eV_per_atom": 3.2, "band_gap_eV": 0.0, "states_at_fermi_level_per_eV_per_atom": 0.72, "unenhanced_sommerfeld_coefficient_mJ_per_K2_per_mol_of_atoms": 1.69, "density_g_per_cm3": 5.55, "volume_Å3_per_atom": 18.87, "magnetic_order": "none", "dimensions_of_bonding": 3, "is_polar": false, "nearest_neighbours_Å": {"Ag–Zn": 2.65, "Sc–Ag": 2.84, "Sc–Zn": 2.88}, "neighbours": {"Sc1 and Sc3": "8 Zn at 2.89 to 2.91 Å and 6 Sc at 3.24 to 3.49 Å", "Sc2": "4 Ag at 2.87 Å, 4 Zn at 2.88 Å and 5 Sc (1 at 3.27, 2 at 3.36 and 2 at 3.40 Å)", "Sc4": "6 Zn (4 at 2.90 and 2 at 3.44 Å), 4 Ag at 2.90 Å and 5 Sc (2 at 3.36, 1 at 3.49 and 2 at 3.58 Å)", "Sc5": "2 Ag at 2.84 Å, 6 Zn (2 at 2.89, 2 at 2.93 and 2 at 2.94 Å) and 6 Sc at 3.11 to 3.58 Å", "Ag": "3 Zn (1 at 2.65, 1 at 3.05 and 1 at 3.17 Å) and 6 Sc (2 at 2.84, 2 at 2.87 and 2 at 2.90 Å)", "Zn1": "4 Ag at 2.65 Å, 2 Zn at 3.36 Å and 4 Sc at 3.44 Å", "Zn2": "8 Sc at 2.89 to 2.94 Å, 1 Ag at 3.05 Å and 1 Zn at 3.15 Å", "Zn3": "8 Sc (2 at 2.88, 4 at 2.89 and 2 at 2.91 Å), 1 Ag at 3.17 Å and 5 Zn at 3.28 to 3.45 Å"}, "shortest_distances_of_other_pairs_Å": {"Ag–Ag": 3.36}, "lowest_mixture_of_other_formulas": [{"formula": "ScZn", "space_group": "Pm-3m", "share_of_atoms": 0.75, "formation_energy_eV_per_atom": -0.407, "structure_is_from": "the Materials Project"}, {"formula": "ScAg2", "space_group": "I4/mmm", "share_of_atoms": 0.25, "formation_energy_eV_per_atom": -0.292, "structure_is_from": "the Materials Project"}], "energy_above_that_mixture_meV_per_atom": 59}, "structure": {"cell": {"a": 13.612, "b": 19.791, "c": 3.363}, "sites": [["Sc", "2a", 0, 0, 0], ["Sc", "4g", 0.2399, 0, 0], ["Sc", "4i", 0, 0.1717, 0], ["Sc", "4i", 0, 0.3481, 0], ["Sc", "8p", 0.2382, 0.1719, 0], ["Ag", "8q", 0.1466, 0.412, 0.5], ["Zn", "2c", 0.5, 0, 0.5], ["Zn", "8q", 0.1158, 0.2596, 0.5], ["Zn", "8q", 0.1204, 0.085, 0.5]], "relaxed_in": "r²SCAN", "before_relaxation": {"source": "a guess, made by putting other elements into a known structure and scaling its cell", "space_group": "Cmmm", "cell": {"a": 13.622, "b": 20.34, "c": 3.334}, "sites": [["Sc", "2a", 0, 0, 0], ["Sc", "4g", 0.3024, 0, 0], ["Sc", "4i", 0, 0.1602, 0], ["Sc", "4i", 0, 0.3676, 0], ["Sc", "8p", 0.2467, 0.1697, 0], ["Ag", "8q", 0.1473, 0.4013, 0.5], ["Zn", "2c", 0.5, 0, 0.5], ["Zn", "8q", 0.1074, 0.26, 0.5], ["Zn", "8q", 0.1432, 0.0733, 0.5]]}}, "notes_on_the_results": {"notes": ["DFT reaches this structure both by itself and after a learned potential has taken the relaxation's first steps. No distortion of lower symmetry was looked for, except any that an order of spins or orbitals brings, so the crystal may be unstable against one.", "The crystal's relaxation moved far from the starting structure.", "No lower state came from starting with parallel or opposed spins."]}, "run_times": {"relaxation_and_ground_state": ["The learned potential PET-MAD, first guess at the structure, which DFT may not use (24 atoms): 12 s on 4 vCPUs (Intel Xeon).", "r²SCAN single point, 2 runs (24 atoms, 24 k-points, spin-polarised): 61 s to 2.1 min each on 4 vCPUs (Intel Xeon).", "r²SCAN single point, 13 runs: from 9 s (24 atoms, 99 k-points, light settings) to 68 s (48 atoms, 56 k-points, spin-polarised, light settings) on 16 vCPUs (Intel Xeon), summing to 6.6 min.", "r²SCAN relaxation, 2 runs (24 atoms): 13 s (40 k-points, 7 steps) and 20 s (99 k-points, 6 steps) on 16 vCPUs (Intel Xeon).", "r²SCAN single point with band energies (24 atoms, 108 k-points, bands at 111 k-points): 1.7 min on 16 vCPUs (Intel Xeon).", "Together these used 2.6 vCPU-hours."]}}